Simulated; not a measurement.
{"formula": "NaCuF3", "space_group": "P2_1/c", "property": "Bader charges", "method": {"name": "r²SCAN+U (U = 3 eV on Cu), with Bader's analysis of the density", "program": "our DFT code", "known_error": "In our tests on over 100 crystals, our DFT code's and VASP's mean charges of an element differed by 0.01 e in the median, and by about 0.3 e at most, in perchlorates, where our DFT code's match a calculation with all the electrons."}, "notes": ["A Bader charge is not an oxidation state: in a salt it's usually smaller, and in an alloy it also counts how the atoms share the space.", "Our own script averages the atoms' charges, and gives any maximum of the density on a bond between two like atoms of a non-metal or metalloid to those atoms.", "The remaining notes are on the crystal's structure and ground state.", "In our tests on five chlorides and bromides, the gap in r²SCAN with a U was up to 1.5 eV too narrow. We have tested no fluoride, whose gap may be several eV too narrow.", "r²SCAN+U can choose the wrong magnetic order, or give one to a crystal that really has none."], "structure": {"cell": {"a": 5.32, "b": 5.524, "c": 9.332, "beta": 122.14}, "sites": [["Na", "4e", 0.2173, 0.0631, 0.7396], ["Cu", "2a", 0, 0, 0], ["Cu", "2d", 0.5, 0, 0.5], ["F", "4e", 0.1338, 0.2088, 0.4481], ["F", "4e", 0.2222, 0.6907, 0.4327], ["F", "4e", 0.387, 0.0427, 0.2742]], "relaxed_in": "r²SCAN+U (U = 3 eV on Cu)", "starting_structure": "a calculated one from the Materials Project"}, "values": {"mean_charges_e": {"Na": 0.91, "Cu": 1.43, "F": -0.78}, "mean_basin_volumes_Å3": {"Na": 8.0, "Cu": 8.9, "F": 13.7}}, "ground_state": {"method": "r²SCAN+U", "program": "our DFT code", "energy_above_hull_meV_per_atom": 0, "magnetic_order": "antiferromagnetic"}, "run_times": {"this_property": ["Our DFT code, r²SCAN+U single point with Bader charges (20 atoms, 168 k-points, spin-polarised): 72 s on 16 vCPUs (AMD EPYC)."]}}